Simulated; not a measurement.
{"formula": "Ba4Sr3Ca4", "space_group": "C2/m", "property": "orbital make-up of the electronic states", "method": {"name": "r²SCAN, with Löwdin's projections of the states", "program": "our DFT code", "known_error": "In our tests on 61 crystals, our DFT code and VASP agreed within 0.05 eV on a centre and 1 point on a share nine times in ten, but another choice of orbitals often changes a share by 10 to 60% of itself, and typically moves a centre by 0.1 eV, or by 0.3 for an early metal's d and 0.7 for a metal's p."}, "notes": ["Our DFT code projects the states on free atoms' orbitals, made orthogonal by Löwdin's method, and our own script averages over energy, so counts and shares are approximate.", "A shell's centre is the mean energy of the middle 80% of its filled states, over all its element's atoms, and its marks are the means around their 10% and 90% points. Its count includes its share of the bonds, so a formally empty shell has one too.", "Energies are from the Fermi level, and states are counted down to −17 eV. A shell may have gaps between its marks, so its centre is a mean and needn't be a level. Weight in a distant band can pull a mark far out, and the centre too.", "Densities of states are of both spins, and are converged to about 5%, except beside narrow peaks and in dips. Those at the Fermi level are averaged over about 0.1 eV, so beside a steep edge they take in its tail.", "The rest of the states lies in shells that aren't named, such as most elements' outer s, or in no orbital, as between the atoms. Most metals' empty p shells aren't projected on, so their neighbours' counts and shares take in part of that weight.", "The empty d shells of Ba, Sr and Ca are projected on for the shares, and not for the counts.", "The d shells of Ba, Sr and Ca are wide enough to take in part of the neighbours' states, so their weight at the Fermi level can be too high.", "These states are calculated without spin–orbit coupling, which would split Ba 5p."], "caution": "The crystal's structure or ground state is in some doubt; see the notes after the results.", "values": {"filled_shells": {"Ba 5p": {"electrons_per_atom": 6.0, "centre_eV": -14.54, "lower_mark_eV": -14.8, "upper_mark_eV": -14.4}}, "states_at_the_fermi_level_per_eV_per_atom": 0.96, "mean_states_per_eV_per_atom_in_ranges_from_the_fermi_level": {"−1.5 to 0 eV": 0.92, "−0.3 to 0 eV": 1.08, "0 to 0.3 eV": 1.06, "0 to 1.5 eV": 1.68}, "shares_at_the_fermi_level_percent": {"Ba 5d": 39, "Sr 4d": 23, "Ca 3d": 20, "the rest": 17}, "states_at_the_fermi_level_per_eV_per_atom_of_its_element": {"Ba 5d": 1.03, "Sr 4d": 0.81, "Ca 3d": 0.53}}, "structure": {"cell": {"a": 43.434, "b": 6.659, "c": 4.082, "beta": 92.17}, "sites": [["Ba", "4i", 0.0892, 0, 0.7145], ["Ba", "4i", 0.2735, 0, 0.1641], ["Sr", "2a", 0, 0, 0], ["Sr", "4i", 0.3645, 0, 0.9152], ["Ca", "4i", 0.1807, 0, 0.4485], ["Ca", "4i", 0.457, 0, 0.6584]], "relaxed_in": "r²SCAN", "starting_structure": "a calculated one from the Alexandria database"}, "ground_state": {"method": "r²SCAN", "program": "our DFT code", "energy_above_hull_meV_per_atom": 32, "magnetic_order": "antiferromagnetic"}, "notes_on_the_results": {"notes": ["Within 1.5 eV of the Fermi level the density of states, per eV and atom and averaged over about 0.1 eV, is highest (2.21) at +1.20 eV. Within 1.5 eV of the Fermi level it is lowest (0.57) at the lower end of that range.", "The remaining notes are on the crystal's structure and ground state.", "Only some starts reach its moments, and DFT often gives such a metal moments that the real one lacks, so this one's may not be real.", "In its magnetic order, a distortion strains the crystal by up to 2.7% and shifts atoms by up to 0.03 Å, which is averaged out in the structure that is given."]}, "run_times": {"this_property": ["Our DFT code, r²SCAN single point with density of states, 2 runs (22 atoms, 75 k-points, 300-point k-mesh for the density of states, spin-polarised): 13 to 14 min each on 16 vCPUs (AMD EPYC).", "Our DFT code, r²SCAN single point with density of states, 2 runs (22 atoms, 75 k-points, 300-point k-mesh for the density of states, spin-polarised): 18 to 20 min each on 32 vCPUs (AMD EPYC).", "Together these used 27 vCPU-hours.", "Of these, the runs added for the analysis of the shells (methods run: r²SCAN) used 13 vCPU-hours.", "Of these, the runs added for the analysis of the Fermi level (methods run: r²SCAN) used 14 vCPU-hours.", "A calculation may also rest on runs that weren't added for it."]}}